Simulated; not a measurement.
{"stack_from_the_bottom_up": "N-terminated rock-salt TaN(111) | Al3Sc(111)", "subject": "The electrical resistance and the adhesion of a clean, sharp join of two conductors, as at the floor of a via in a chip's wiring.", "series": ["Sharp joins of Al3Sc and rock-salt TaN (what changes is their faces or their orientation, and with those the strains of the match)", "Sharp joins with N-terminated rock-salt TaN(111) (what changes is the other conductor, and with it the match of the lattices)", "Sharp joins with Al3Sc(111) (what changes is the other conductor, and with it the match of the lattices)"], "method": {"structure": "Plane-wave PAW r²SCAN in our DFT code, at 0 K, with a smooth cutoff centred on 510 eV and no spin–orbit coupling. The slab has 180 atoms and 112 Å², with vacuum beyond it and a dipole correction. Its crystals share one plane lattice, at which each bulk was relaxed along the normal. Each lead's outer planes keep that bulk's spacing, and the upper ones move as one block. The rest was relaxed with 8 k-points in the plane and 0.2 eV of Gaussian smearing, without spin.", "search": "The search had two stages. In the first, the learned potentials PET-MAD-XS and PET-MAD tried 1,440 relaxations and short anneals. Those varied each crystal's translation and twin, and the number of each lead's atoms at its face (by whole formula units), which come from or go to its bulk. They kept only unmixed forms whose crystals stayed near their sites beneath their outermost atoms, of which r²SCAN relaxed 8. But this face of TaN can rebuild, so in the second stage it relaxed 8 starts that were made by a fixed rule. Under a perfect face of the conductor, one Ta atom of the outer plane, or about a third, two thirds or all of them, were lifted 1.9 Å, through the N plane. In another start that N plane was slipped sideways. One more Ta was lifted in the first stage's lowest form, and in the second's for as long as that gained. A slip that ended low was tried with the first stage's other counts of atoms too. On the relaxations' k-points the second stage's lowest ended 0.06 J/m² (3.5% of the work that is given) over the first's, and the lowest on finer k-points is given. Each of those starts had one translation and twin, so a lower form may well exist, and no barrier to rebuilding was calculated. The faces' cuts, their orientation and the repeat were chosen, and no deeper mixing or reaction was tried.", "resistance": "Landauer transmission at zero bias between two semi-infinite perfect crystals, from plane-wave PAW DFT in our DFT code, in r²SCAN, PBEsol and LAK (the meta-GGA of Lebeda, Aschebrock and Kümmel), all on one structure. The junction's potential comes from a slab of 361 atoms, with about 15 Å or more of each crystal, k-points that span 38 Å or more, a Gaussian smearing of 0.1 eV and no search for lower electronic states. Each crystal's potential comes from a bulk run of its own. The plane waves fade out smoothly around 510 eV in r²SCAN, 480 eV in PBEsol and 570 eV in LAK. The conductance per area, G, is averaged over the electrons' energies at 300 K, with the atoms at rest, and is summed over 52 inequivalent k-points in r²SCAN, on a fixed mesh of 10×10. With G₁ and G₂ the perfect crystals' ballistic conductances, the specific resistance is 1/G − (1/G₁ + 1/G₂)/2, a formula that takes the arriving electrons' directions to be randomised. 1 fΩ m² is 10⁻¹⁵ Ω m².", "adhesion": "The work of adhesion parts two materials. A bare lead is left with a perfect, pure face, for which any atoms come from or go to its bulk. Each half keeps the stack's plane lattice, and was shaken and relaxed by r²SCAN, with no search for reconstructions. The energies are single points with 16 k-points and 0.15 eV of smearing, extrapolated to none, each with a search for lower electronic states, which tries other magnetic orders in r²SCAN only. PBEsol and RPBE use r²SCAN's structures, scaled evenly to their own mean volume of the two leads."}, "checks_and_errors": {"resistance": "This method missed its lab check. On sharp joins of 27 pairs of elemental metals, the main method differed from the resistances measured in cold, mostly sputtered multilayers by a factor of 1.8 on average, with 16 too high, and several off by over threefold. A magnet counted by a quarter of the sum of its two spins' resistances. Without the 4 pairs that mix most in those samples the mean factor was 1.6. Where two pairs' measurements differ by over 75%, it ordered them rightly 83% of the time. Through a layer of h-BN it was many orders of magnitude under the one measurement, whose transferred sheet may not have been in clean contact. We found no usable measurement for a conducting liner, a residue or a compound's join. As a second code, SIESTA with TBtrans repeated 88 of our smaller junctions in PBEsol, on the same structures and by the same formula. Of those, 53 had a liner or residue, and 81 were drawn at random. It gave no result on 2 more. It hadn't finished 2 more. Our DFT code's whole resistance differed from SIESTA's by a median 1.9%, and by at most 17%.", "adhesion": "Works of adhesion missed our lab check, on 12 similar pairs, nearly all with Cu. Clean cells at 0 K differed from the measurements, most of which were made hot, by 99% of their size on average (10 too high).", "our_tests_of_these_stacks": "In 12 stacks, longer leads with refined k-points moved the resistance by under 4%, but by 9% through graphene. In eight, denser k-points moved the work by under 1%. Relaxing 4 Å more of each lead moved the work by up to 3%, and the resistance by up to 4% in six joins and by 5, 9 and 21% through three crystalline films. In 12 joins drawn at random, a search of twice the effort from another seed found a form over 0.01 J/m² lower once, by 0.02 J/m². Another orientation can change both values far more. ", "limits": "A real join is often rough, mixed or contaminated. A small repeat has no widely spaced misfit dislocations, and fixes the crystals' orientation and strain. Rock-salt TaN is an exception to that test of the relaxed depth. Against most of our conductors the main method rebuilds this face of TaN, which can raise the resistance severalfold or more, while PBEsol often prefers it whole. A real interface needn't reach its lowest form, so the values are only a rough guide to one."}, "layers_in_r²SCAN": {"lower TaN": {"crystal": "rock salt", "surface_cells": 13, "principal_strains_in_the_plane_percent": [1.6, 1.6], "strain_along_the_normal_percent": -2.1}, "upper Al3Sc": {"crystal": "L12", "surface_cells": 4, "principal_strains_in_the_plane_percent": [-1.5, -1.5], "strain_along_the_normal_percent": 0.6, "least_angle_between_its_closest_rows_of_metal_atoms_and_those_of_the_crystal_below_deg": 14}, "atoms_added_to_the_lower_and_the_upper_lead's_perfect_face": [0, -4]}, "resistance": {"by_method": {"r²SCAN": {"conductance_per_fOhm_m2": 0.1958, "perfect_crystal's_ballistic_conductance_per_fOhm_m2": {"lower TaN": 1.65, "upper Al3Sc": 0.54}, "percent_of_channels_reflected": {"lower TaN": 88.2, "upper Al3Sc": 63.7}, "percent_that_must_reflect_for_want_of_a_channel_at_the_same_wavevector_of_this_cell": {"lower TaN": 67.0, "upper Al3Sc": 0.0}, "change_in_the_resistance_on_every_other_k_point_percent": -0.4}, "PBEsol": {"conductance_per_fOhm_m2": 0.2096, "perfect_crystal's_ballistic_conductance_per_fOhm_m2": {"lower TaN": 1.66, "upper Al3Sc": 0.54}, "percent_of_channels_reflected": {"lower TaN": 87.4, "upper Al3Sc": 61.2}, "percent_that_must_reflect_for_want_of_a_channel_at_the_same_wavevector_of_this_cell": {"lower TaN": 67.0, "upper Al3Sc": 0.0}, "change_in_the_resistance_on_every_other_k_point_percent": -0.8}, "LAK": {"conductance_per_fOhm_m2": 0.1909, "perfect_crystal's_ballistic_conductance_per_fOhm_m2": {"lower TaN": 1.65, "upper Al3Sc": 0.543}, "percent_of_channels_reflected": {"lower TaN": 88.4, "upper Al3Sc": 64.9}, "percent_that_must_reflect_for_want_of_a_channel_at_the_same_wavevector_of_this_cell": {"lower TaN": 67.0, "upper Al3Sc": 0.0}, "change_in_the_resistance_on_every_other_k_point_percent": -0.3}, "PBEsol+SOC": {"no_result": "It ran out of memory."}}, "range_across_methods_as_percent_of_their_mean": 12.4, "what_it_adds_to_a_via_of_10_by_10_nm_in_r²SCAN_ohm": 38.8, "specific_resistance_if_the_join_scattered_every_electron_at_random_from_r²SCAN's_leads_fOhm_m2": 1.23, "from_a_separate_search_with_only_the_TaN's_outer_two_planes_free": {"form": "It's that search's lowest form with whole leads, and its interface may differ from the given form's.", "atoms_added_to_the_lower_and_the_upper_lead's_perfect_face": [0, -4]}}, "adhesion": {"lower TaN | upper Al3Sc": {"work_of_adhesion_J_m2": {"r²SCAN": 1.7, "PBEsol": 2.05, "RPBE": 1.16}, "work_functions_of_the_parted_faces_in_r²SCAN_eV": {"lower half": 5.29, "upper half": 4.34}}}, "other_low_forms": [{"r²SCAN_energy_over_the_given_form_J_m2": 0.035}], "with_copper_for_comparison": {"N-terminated rock-salt TaN(111) | Cu(111)": {"work_of_adhesion_J_m2": {"r²SCAN": 1.37, "PBEsol": 1.19, "RPBE": 0.79}, "notes": ["It's that search's lowest form with whole leads, whereas the given form is rebuilt, so the two differ in more than their depth.", "Its TaN's face is rebuilt, and its lowest whole form has 2.51 fΩ m² in r²SCAN.", "In r²SCAN a form that is only 0.008 J/m² higher has 1.32 times this resistance, so the value hangs on which of them forms."]}, "Cu(111) | Al3Sc(111)": {"work_of_adhesion_J_m2": {"r²SCAN": 2.57, "PBEsol": 2.73, "RPBE": 1.98}}}, "bonds_and_charges_in_r²SCAN": {"lower TaN | upper Al3Sc": {"spacing_of_the_two_first_layers_A": 1.51, "their_ranges_of_heights_A": [0.35, 0.44], "pairs_of_the_two_materials": {"N-Al": {"shortest_A": 1.87, "within_2.3_A": {"per_nm2": 10.7, "mean_A": 1.94}}, "N-Sc": {"shortest_A": 2.12, "within_2.59_A": {"per_nm2": 8.0, "mean_A": 2.21}}, "Ta-Al": {"shortest_A": 2.86, "within_3.19_A": {"per_nm2": 4.5, "mean_A": 2.96}}, "Ta-Sc": {"shortest_A": 2.98, "within_3.48_A": {"per_nm2": 8.0, "mean_A": 3.07}}}, "atoms_at_the_interface": {"lower TaN": {"N": {"atoms": 13, "mean_bader_charge_e": -1.94}}, "upper Al3Sc": {"Sc": {"atoms": 3, "mean_bader_charge_e": 1.6}, "Al": {"atoms": 9, "mean_bader_charge_e": 0.64}}}}, "the leads' deeper relaxed planes": {"lower TaN": {"Ta": {"atoms": 26, "mean_bader_charge_e": 1.9}, "N": {"atoms": 26, "mean_bader_charge_e": -1.85}}, "upper Al3Sc": {"Sc": {"atoms": 8, "mean_bader_charge_e": 1.26}, "Al": {"atoms": 24, "mean_bader_charge_e": -0.41}}}, "net_bader_charge_e_per_nm2": {"lower TaN": -9.8, "upper Al3Sc": 9.8}}, "notes": ["In r²SCAN a form that is only 0.035 J/m² higher has 1.25 times this resistance, so the value hangs on which of them forms."], "structure": {"about": "The relaxed slab. Its first 39 atoms and its next 32 are perfect crystal, which the lower and the upper lead continue.", "cell_A": [[11.384, 0.0, 0.0], [-5.692, 9.8588, 0.0], [0.0, 0.0, 33.0]], "atoms_A": [["Ta", 7.443, 3.792, 8.984], ["Ta", 6.568, 6.825, 8.984], ["Ta", 0.0, 0.0, 8.984], ["Ta", -0.876, 3.033, 8.984], ["Ta", -1.751, 6.067, 8.984], ["Ta", -2.627, 9.1, 8.984], ["Ta", 2.189, 2.275, 8.984], ["Ta", 1.314, 5.309, 8.984], ["Ta", 0.438, 8.342, 8.984], ["Ta", 5.254, 1.517, 8.984], ["Ta", 4.378, 4.55, 8.984], ["Ta", 3.503, 7.584, 8.984], ["Ta", 8.319, 0.758, 8.984], ["N", 7.881, 5.561, 7.742], ["N", -4.378, 8.595, 7.742], ["N", 0.438, 1.77, 7.742], ["N", -0.438, 4.803, 7.742], ["N", -1.314, 7.836, 7.742], ["N", 3.503, 1.011, 7.742], ["N", 2.627, 4.045, 7.742], ["N", 1.751, 7.078, 7.742], ["N", 6.568, 0.253, 7.742], ["N", 5.692, 3.286, 7.742], ["N", 4.816, 6.32, 7.742], ["N", 3.941, 9.353, 7.742], ["N", 8.757, 2.528, 7.742], ["Ta", 6.13, 5.056, 6.5], ["Ta", 5.254, 8.089, 6.5], ["Ta", 10.07, 1.264, 6.5], ["Ta", -2.189, 4.297, 6.5], ["Ta", -3.065, 7.331, 6.5], ["Ta", 1.751, 0.506, 6.5], ["Ta", 0.876, 3.539, 6.5], ["Ta", 0.0, 6.573, 6.5], ["Ta", -0.876, 9.606, 6.5], ["Ta", 3.941, 2.781, 6.5], ["Ta", 3.065, 5.814, 6.5], ["Ta", 2.189, 8.848, 6.5], ["Ta", 7.006, 2.022, 6.5], ["Sc", 7.344, 3.727, 23.833], ["Sc", 1.652, 3.727, 23.833], ["Sc", -1.194, 8.656, 23.833], ["Sc", 4.498, 8.656, 23.833], ["Al", 8.767, 1.262, 23.833], ["Al", 3.075, 1.262, 23.833], ["Al", 0.229, 6.191, 23.833], ["Al", 5.921, 6.191, 23.833], ["Al", 5.921, 1.262, 23.833], ["Al", 0.229, 1.262, 23.833], ["Al", -2.617, 6.191, 23.833], ["Al", 3.075, 6.191, 23.833], ["Al", -1.194, 3.727, 23.833], ["Al", 4.498, 3.727, 23.833], ["Al", 1.652, 8.656, 23.833], ["Al", -4.04, 8.656, 23.833], ["Sc", 4.498, 2.084, 26.206], ["Sc", -1.194, 2.084, 26.206], ["Sc", -4.04, 7.013, 26.206], ["Sc", 1.652, 7.013, 26.206], ["Al", 0.229, 9.478, 26.206], ["Al", -5.463, 9.478, 26.206], ["Al", -2.617, 4.548, 26.206], ["Al", 3.075, 4.548, 26.206], ["Al", -2.617, 9.478, 26.206], ["Al", 3.075, 9.478, 26.206], ["Al", 5.921, 4.548, 26.206], ["Al", 0.229, 4.548, 26.206], ["Al", 7.344, 2.084, 26.206], ["Al", 1.652, 2.084, 26.206], ["Al", -1.194, 7.013, 26.206], ["Al", 4.498, 7.013, 26.206], ["N", 0.454, 1.703, 14.983], ["N", -0.393, 4.599, 15.197], ["N", -1.487, 7.57, 15.286], ["N", 3.419, 0.938, 15.025], ["N", 2.783, 4.042, 15.245], ["N", 1.604, 6.966, 15.334], ["N", 6.367, 0.103, 15.231], ["N", 5.566, 3.271, 15.226], ["N", 4.873, 6.347, 15.098], ["N", 3.814, 9.52, 15.226], ["N", 8.711, 2.414, 15.252], ["N", 7.877, 5.467, 15.121], ["N", -4.479, 8.567, 14.998], ["Ta", 10.017, 1.313, 13.863], ["Ta", -2.321, 4.083, 14.005], ["Ta", -3.048, 7.356, 13.914], ["Ta", 1.772, 0.379, 13.948], ["Ta", 1.036, 3.454, 14.017], ["Ta", -0.091, 6.402, 13.916], ["Ta", -1.077, 9.369, 14.013], ["Ta", 3.859, 2.77, 13.895], ["Ta", 3.052, 6.003, 14.097], ["Ta", 2.153, 8.675, 14.135], ["Ta", 6.927, 2.072, 13.964], ["Ta", 6.159, 4.873, 13.956], ["Ta", 4.959, 8.206, 14.164], ["N", -0.78, 3.152, 12.735], ["N", -1.947, 5.873, 12.742], ["N", -2.734, 9.154, 12.546], ["N", 2.069, 2.098, 12.658], ["N", 1.449, 5.179, 12.777], ["N", 0.428, 8.378, 12.779], ["N", 5.192, 1.282, 12.806], ["N", 4.353, 4.73, 12.722], ["N", 3.605, 7.618, 12.651], ["N", 8.065, 0.631, 12.844], ["N", 7.479, 3.818, 12.567], ["N", 6.524, 6.766, 12.757], ["N", 5.671, 9.71, 12.711], ["Ta", 8.812, 2.42, 11.594], ["Ta", 7.766, 5.638, 11.327], ["Ta", -4.415, 8.393, 11.403], ["Ta", 0.236, 1.68, 11.525], ["Ta", -0.39, 4.941, 11.607], ["Ta", -1.353, 7.737, 11.716], ["Ta", 3.525, 1.132, 11.409], ["Ta", 2.716, 3.862, 11.599], ["Ta", 1.739, 7.038, 11.776], ["Ta", 6.521, 0.307, 11.324], ["Ta", 5.606, 3.187, 11.679], ["Ta", 4.938, 6.345, 11.33], ["Ta", 3.837, 9.537, 11.564], ["N", -2.141, 4.248, 10.267], ["N", -2.921, 7.376, 10.178], ["N", 1.713, 0.488, 10.242], ["N", 0.869, 3.54, 10.271], ["N", 0.041, 6.634, 10.246], ["N", -0.958, 9.481, 10.267], ["N", 4.017, 2.859, 10.139], ["N", 2.997, 5.788, 10.268], ["N", 2.192, 8.731, 10.27], ["N", 7.026, 2.138, 10.241], ["N", 6.079, 4.85, 10.24], ["N", 5.13, 8.222, 10.234], ["N", 10.025, 1.271, 10.116], ["Sc", 0.208, 8.16, 16.425], ["Sc", 1.43, 5.141, 16.445], ["Sc", 7.347, 3.755, 16.572], ["Al", 3.16, 1.096, 16.867], ["Al", 9.014, 0.997, 16.578], ["Al", 5.53, 6.281, 16.845], ["Al", -2.591, 6.414, 16.58], ["Al", 0.382, 1.402, 16.831], ["Al", 6.004, 1.169, 16.772], ["Al", -4.226, 8.661, 16.845], ["Al", 4.246, 3.671, 16.62], ["Al", -1.131, 3.796, 16.775], ["Sc", 1.65, 7.013, 19.2], ["Sc", 7.307, 6.994, 19.025], ["Sc", -1.18, 2.1, 19.035], ["Sc", 4.534, 2.068, 19.055], ["Al", 3.086, 4.597, 18.992], ["Al", -2.614, 4.568, 18.972], ["Al", 5.849, 9.481, 19.033], ["Al", 0.254, 9.438, 19.078], ["Al", 0.273, 4.571, 19.085], ["Al", 5.899, 4.54, 18.989], ["Al", 3.045, 9.457, 18.988], ["Al", -2.578, 9.403, 19.04], ["Al", 4.429, 7.1, 19.111], ["Al", -1.153, 6.999, 18.974], ["Al", 1.706, 2.153, 19.036], ["Al", 7.373, 2.075, 18.987], ["Sc", -1.2, 5.373, 21.402], ["Sc", 4.503, 5.364, 21.411], ["Sc", 7.344, 0.458, 21.419], ["Sc", 1.652, 0.442, 21.419], ["Al", 0.24, 2.915, 21.435], ["Al", 5.933, 2.912, 21.442], ["Al", 3.076, 7.85, 21.493], ["Al", -2.619, 7.832, 21.432], ["Al", 8.763, 2.916, 21.438], ["Al", 3.075, 2.909, 21.439], ["Al", 0.212, 7.843, 21.481], ["Al", 5.911, 7.84, 21.437], ["Al", 1.653, 5.353, 21.485], ["Al", 7.343, 5.363, 21.434], ["Al", 10.184, 0.439, 21.431], ["Al", 4.499, 0.428, 21.439]]}, "run_times": ["r²SCAN relaxation of a bulk crystal, in our DFT code (2 atoms): 6 s on 8 vCPUs (AMD EPYC).", "r²SCAN relaxation of a bulk crystal, in our DFT code (4 atoms): 11 s on 16 vCPUs (AMD EPYC).", "r²SCAN relaxation of the bulk crystals on their common plane lattice, in our DFT code (4 atoms): 47 s on 16 vCPUs (Intel Xeon).", "search for the stack's forms with the learned potentials PET-MAD-XS and PET-MAD, 10 runs (180 atoms): 1,324 to 3,968 s each on 16 vCPUs (AMD EPYC).", "r²SCAN relaxation of the stack, in our DFT code, 8 runs (176 to 184 atoms): 419 to 1,589 s each on 32 vCPUs (AMD EPYC, AMD EPYC 9755, Intel Xeon).", "r²SCAN single point of a strained bulk crystal, in our DFT code (4 atoms): 82 s on 16 vCPUs (Intel Xeon).", "r²SCAN relaxation of the stack, in our DFT code, which ended unfinished, 2 runs (184 atoms): 222 to 256 s each on one H100.", "r²SCAN relaxation of the stack, in our DFT code, 16 runs (176 to 184 atoms): 24 to 197 s each on one H100.", "r²SCAN single point, in our DFT code, 5 runs (104 to 180 atoms): 66 to 113 s each on one H100.", "r²SCAN relaxation of one of the parted halves, in our DFT code, 2 runs (80 to 104 atoms): 382 to 4,625 s each on 16 vCPUs (Intel Xeon).", "r²SCAN single point, in our DFT code, in which at least one calculation stopped for want of memory: 687 s on 16 vCPUs (AMD EPYC).", "PBEsol relaxation of a bulk crystal, in our DFT code, 2 runs (2 to 4 atoms): 8 to 15 s each on 16 vCPUs (AMD EPYC, Intel Xeon 6975P-C).", "PBEsol single point, in our DFT code, in which at least one calculation stopped for want of memory: 382 s on 16 vCPUs (Intel Xeon).", "PBEsol single point, in our DFT code (104 atoms): 40 s on one H100.", "RPBE relaxation of a bulk crystal, in our DFT code, 2 runs (2 to 4 atoms): 8 to 18 s each on 16 vCPUs (AMD EPYC, Intel Xeon 6975P-C).", "RPBE single point, in our DFT code, in which at least one calculation stopped for want of memory: 318 s on 16 vCPUs (Intel Xeon).", "RPBE single point, in our DFT code (104 atoms): 40 s on one H100.", "r²SCAN single point, in our DFT code (80 atoms): 410 s on 16 vCPUs (AMD EPYC).", "PBEsol single point, in our DFT code (80 atoms): 286 s on 16 vCPUs (AMD EPYC).", "RPBE single point, in our DFT code (80 atoms): 461 s on 16 vCPUs (Intel Xeon).", "PBEsol single point, in our DFT code (180 atoms): 1,753 s on 32 vCPUs (Intel Xeon).", "RPBE single point, in our DFT code (180 atoms): 1,119 s on 32 vCPUs (AMD EPYC).", "PBEsol single point of a strained bulk crystal, in our DFT code (4 atoms): 35 s on 16 vCPUs (AMD EPYC).", "RPBE single point of a strained bulk crystal, in our DFT code (4 atoms): 49 s on 16 vCPUs (Intel Xeon).", "r²SCAN transmission in our DFT code, 4 runs (322 to 361 atoms): 208 to 245 s each on one H100.", "PBEsol transmission in our DFT code, 2 runs (322 to 361 atoms): 192 to 212 s each on one H100.", "LAK transmission in our DFT code, 2 runs (322 to 361 atoms): 268 to 278 s each on one H100.", "transmission in our DFT code, with no result as it ran out of memory, 3 runs: 39 to 211 s each on one H100.", "PBEsol+SOC transmission in our DFT code, in which at least one calculation stopped for want of memory, 3 runs: 4 s each on 32 vCPUs (AMD EPYC 9755, Intel Xeon).", "PBEsol+SOC transmission in our DFT code (322 atoms): 1,970 s on one H100."]}